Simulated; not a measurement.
{"formula": "Ca5PuN4", "space_group": "C2/m", "property": "band gap", "method": {"name": "HSE06, without phonons or spin–orbit coupling", "program": "dft", "known_error": "We have no test on such magnets, and in our tests on four magnetic dioxides of actinides HSE06 missed the measured gap by 0.3 eV on average."}, "notes": ["Whether the gap is direct is judged in the zone of the magnetic cell, which is twice as large as the crystal's primitive cell and folds its bands.", "Spin–orbit coupling, which is left out, splits the 5f bands of plutonium, and may change this gap markedly.", "HSE06 with spin–orbit coupling isn't set up here for magnets.", "The remaining notes are on the crystal's structure and ground state.", "A partly filled 5f shell has several states in r²SCAN, and a calculation can end in one that is up to 0.1 eV per atom above the lowest, with another gap and another ranking of the magnetic orders.", "r²SCAN puts the filled 5f levels of plutonium too high and the empty ones too low, so the real gap may be much wider than r²SCAN's.", "The ground state's two gaps alone don't show whether spin–orbit coupling has inverted the bands.", "r²SCAN can choose the wrong magnetic order, or give one to a crystal that really has none."], "caution": "The crystal's structure or ground state is in some doubt; see the notes after the results.", "values": {"band_gap_eV": 0.88, "gap_type": "indirect", "least_direct_gap_eV": 0.98, "band_gap_with_spin_orbit_eV": null}, "structure": {"cell": {"a": 15.343, "b": 3.552, "c": 7.172, "beta": 102.3}, "sites": [["Ca", "2a", 0, 0, 0], ["Ca", "4i", 0.3326, 0, 0.6411], ["Ca", "4i", 0.3421, 0, 0.2014], ["Pu", "2c", 0, 0, 0.5], ["N", "4i", 0.1578, 0, 0.5782], ["N", "4i", 0.4988, 0, 0.7357]], "relaxed_in": "r²SCAN", "starting_structure": "a calculated one from the Alexandria database"}, "ground_state": {"method": "r²SCAN", "program": "dft", "energy_above_hull_meV_per_atom": 46, "band_gap_eV": 0.57, "band_gap_with_spin_orbit_eV": 0.37, "magnetic_order": "antiferromagnetic"}, "notes_on_the_results": {"notes": ["The remaining notes are on the crystal's structure and ground state.", "The ground state's moments on plutonium are the spins alone, without the orbital moments that spin–orbit coupling brings. The real moments on plutonium, and their order, may be quite different, or they may vanish.", "In its magnetic order, a distortion strains the crystal by up to 0.2%, which is averaged out in the structure that is given.", "A run with spin–orbit coupling can settle in several states, so it was started both afresh and from the saved density of a run without the coupling. The start from the density gives the values with the coupling, since it ended 161 meV per Pu atom below the fresh start, which had no gap, or one under 0.05 eV. These starts can't rule out a still lower state. Each run that read the density was on the DFT code, and its time includes a repeat of the run that saved it."]}, "run_times": {"this_property": ["HSE06 single point with band energies, 2 runs (20 atoms, 18 k-points, bands at 8 k-points, spin-polarised): 16 to 30 min each on 16 vCPUs (Intel Xeon).", "PBEsol+U single point, 2 runs (20 atoms, 8 k-points, spin-polarised): 39 to 48 s each on 4 vCPUs (Intel Xeon).", "PBEsol+U search for the lowest filling of the orbitals (20 atoms, 8 k-points, spin-polarised, light settings): 1.7 min on 4 vCPUs (Intel Xeon).", "HSE06 single point with band energies, with its SCF unconverged (20 atoms, 18 k-points, bands at 8 k-points, spin-polarised): 3.8 min on 16 vCPUs (Intel Xeon).", "Together these used 13 vCPU-hours."]}}